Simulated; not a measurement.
{"formula": "Y8PdCu2", "space_group": "C2/m", "property": "plasma frequency and Fermi velocity", "method": {"name": "r²SCAN", "program": "The DFT code and BoltzTraP2 26.3.1", "known_error": "In our tests on 28 metals, its plasma frequencies missed the measured ones by 13% in the median and were mostly too high, most of all in the magnets Fe and FeSn, at 1.7 and 2.6 times the measured."}, "notes": ["BoltzTraP2 interpolated the bands from 1566 irreducible k-points. The sums over the Fermi surface are at 300 K, without spin–orbit coupling. The plasma frequency is Drude's, unscreened. All electrons are taken to have one mean free path λ, which isn't calculated. Correlations that make electrons heavier are left out.", "These are the figures of the magnetic order that is given, and can change much with that order."], "caution": "The crystal's structure or ground state is in some doubt; see the notes after the results.", "values": {"plasma_frequency_eV": 2.04, "rms_fermi_velocity_1e5_m_per_s": 2.23, "resistivity_times_mean_free_path_1e-16_ohm_m2": 27.7, "lowest_plasma_frequency_eV": 1.91, "highest_plasma_frequency_eV": 2.24, "resistivity_times_mean_free_path_along_best_axis_1e-16_ohm_m2": 24.8, "resistivity_times_mean_free_path_along_worst_axis_1e-16_ohm_m2": 31.3, "spin_polarisation_of_current_percent": 24}, "structure": {"cell": {"a": 17.591, "b": 5.119, "c": 6.719, "beta": 107.23}, "sites": [["Y", "4i", 0.0908, 0, 0.4495], ["Y", "4i", 0.1711, 0, 0.9836], ["Y", "4i", 0.3007, 0, 0.6661], ["Y", "4i", 0.4656, 0, 0.2098], ["Pd", "2a", 0, 0, 0], ["Cu", "4i", 0.3179, 0, 0.2733]], "relaxed_in": "r²SCAN", "starting_structure": "a calculated one from the Alexandria database"}, "ground_state": {"method": "r²SCAN", "program": "dft", "energy_above_hull_meV_per_atom": 48, "magnetic_order": "ferromagnetic"}, "notes_on_the_results": {"notes": ["The plasma frequency is 2.24 eV at 12° from [10−1], 1.96 along b and 1.91 at 30° from the normal to the ab plane, with a root mean square of 2.04.", "The resistivity times λ is 24.8 × 10⁻¹⁶ Ω m² at 7° from [10−1], 27.8 along b and 31.3 at 26° from the normal to the ab plane, with a harmonic mean of 27.7.", "The mean plasma frequency is 1.61 eV for the majority spin and 1.26 eV for the minority spin, which add in squares. In these sums the two spins have 0.42 and 0.43 states per eV and atom, with root-mean-square velocities of 2.49 and 1.93 × 10⁵ m/s. With one relaxation time, the current's spin polarisation is 24%, in favour of the majority spin.", "The remaining notes are on the crystal's structure and ground state.", "DFT often gives a metal weak moments that the real one lacks, so this one's may not be real."]}, "run_times": {"this_property": ["r²SCAN single point with band energies, 9 runs (11 atoms, 320 k-points, spin-polarised): from 48 s (bands at 69 k-points) to 99 s (bands at 320 k-points) on 16 vCPUs (AMD EPYC), summing to 10 min.", "BoltzTraP2, band interpolation and Boltzmann transport, 4 runs (11 atoms): from 3 s (17 bands, 213 irreducible k-points) to 16 s (18 bands, 1,566 irreducible k-points) on 4 vCPUs (AMD EPYC), summing to 30 s.", "Together these used 2.8 vCPU-hours."]}}